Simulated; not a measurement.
{"material": "Ni₂Ge on AlP(001)", "family": "semiconductors under one contact", "design": {"semiconductor": "AlP", "face": "(001)", "contact": "Ni2Ge"}, "name": "Ni₂Ge on AlP(001)", "semiconductor": "AlP", "semiconductor_face": "(001)", "contact": "Ni2Ge", "contact_structure": "Co₂Si type", "contact_space_group": "Pnma", "spin": "none, so any magnetic order is left out", "terminating_element": null, "segregated_element": null, "method": "Periodic cells of alternating semiconductor and contact, each with two interfaces and its own orientation of the contact, which takes the strain. The learned potential PET-MAD chose each cell's endings and arrangement. Our DFT code then relaxed all but the semiconductor's middle in r²SCAN (PAW, 480 eV). A barrier joins r²SCAN's Fermi level to the bulk's HSE06 band edges through the electrostatic potential in that middle, with spin–orbit coupling in the valence edge. It and the interface energy are means of the cell's two interfaces. The interface energy is against the bulk semiconductor and the strained contact, whose strain energy is the learned potential's, at the chemical potentials given, which are in the middle of any range that is left free, and against the pure element for any added atoms. That with no reservoir has each cell at the potentials that favour it least, of those that the two crystals allow. A relaxation has settled once its forces are under 0.12 eV/Å and the next step promises under 0.03 eV, or once they are under 0.35 eV/Å and two steps have gained under 0.03 eV.", "check_against_measurements": {"summary": "The calculated electron barriers were compared with 84 published values, for cleanly laid metals and a few silicides on 16 semiconductors, and their difference between two semiconductors under one contact was 0.42 eV off (root mean square), or 0.38 eV without two partly finished cases. Diamond, SiC, GaN and ZnO were then set aside, as their barriers had been 0.6 to 1.2 eV off in separate checks of changing the contact, and on the other eleven it was 0.30 eV off, against 0.58 eV for predicting none, with barriers that were 0.16 eV too low on average, and nearly 0.4 eV on ZnS, ZnTe and CdTe. The difference between two contacts on one III–V crystal was worse than predicting none, and so was that between two nitrides or other such compounds on Si or Ge. On Ge, counting a later comparison, six of the seven contacts that were calculated under 0.35 eV measure 0.49 to 0.60. The ordered alloys, InAs, GaSb, AlSb, AlP, BP, BAs, BeTe, CdSe, the polar faces of CdS, compound contacts on any of these but Si and Ge, hole barriers, interface energies and the effect of changing the face are unchecked.", "properties": {"electron barrier": {"bar": "missed, with an error in a change of 0.42 eV, against a bar of 0.40 and 1.50 for predicting no change, once two partly finished cases are counted", "least_change_taken_as_resolved": "0.45 eV"}}, "failed": {"a barrier's change between two contacts on one III–V crystal": "an error in a change of 0.22 eV, against a bar of 0.40 and 0.17 for predicting no change", "a barrier's change between two nitrides or other such compounds on Si or Ge": "an error in a change of 0.36 eV, against a bar of 0.40 and 0.26 for predicting no change"}}, "notes": ["every interface is clean and at 0 K; the search lets the outer 3 to 4 Å of each crystal mix, which for a reactive metal can take up most or all of the contact, as that may be only 11 Å thick", "the search is short and can miss the lowest arrangement, and the barriers have no image lowering or band bending", "the k-mesh is shifted to leave out the zone's centre, so states at a band's very edge aren't sampled; a negative barrier means that the Fermi level lies in the band, and its size is rough", "VASP supplied the band edges' small steps from the k-mesh to the true extrema, and the spin–orbit shift"], "electron_barrier_eV": 0.7, "hole_barrier_eV": 1.56, "hse06_band_gap_eV": 2.26, "interface_energy_J_per_m2": 1.04, "interface_energy_with_no_reservoir_J_per_m2": 1.28, "values_are": "means over the cells", "cells_without_a_result": 0, "barrier_standard_error_eV": 0.1, "barrier_standard_error_is": "from the 0.14 eV by which such a contact's cells usually scatter", "chemical_potentials_against_the_elements_eV": {"Al": -0.75, "P": -0.75, "Ni": -0.19, "Ge": -0.39}, "cells": [{"contact_face": "(001)", "contact_strains_percent": [2.2, 1.2], "area_angstrom2": 119.8, "formula": "Al67Ge35Ni83P64", "electron_barrier_eV": 0.74, "hole_barrier_eV": 1.52, "interface_energy_J_per_m2": 1.06, "k_mesh": [4, 2, 1], "largest_force_eV_per_angstrom": 0.089, "relaxation_settled": true, "thickest_mixed_layer_angstrom": 0.9, "contact_atoms": 118, "contact_atoms_over_3.6_angstrom_from_the_semiconductors": 66, "structure_from_the_learned_potential": {"lattice_angstrom": [[7.738, 0.0, 0.0], [0.0, 15.477, 0.0], [0.146, -6.561, 33.87]], "species": ["Ge", "Ge", "Ge", "Ge", "Ge", "Ge", "Ni", "Ni", "Ni", "Ni", "Ni", "Ni", "Ni", "Ni", "Ni", "Ni", "Ni", "Ge", "Ge", "Ge", "Ge", "Ge", "Ge", "Ni", "Ni", "Ni", "Ni", "Ni", "Ni", "Ni", "Ni", "Ni", "Ni", "Ni", "Al", "Ni", "Al", "Al", "Ni", "P", "P", "P", "P", "P", "P", "P", "P", "Al", "Al", "Al", "Al", "Al", "Al", "Al", "Al", "P", "P", "P", "P", "P", "P", "P", "P", "Al", "Al", "Al", "Al", "Al", "Al", "Al", "Al", "P", "P", "P", "P", "P", "P", "P", "P", "Al", "Al", "Al", "Al", "Al", "Al", "Al", "Al", "P", "P", "P", "P", "P", "P", "P", "P", "Al", "Al", "Al", "Al", "Al", "Al", "Al", "Al", "P", "P", "P", "P", "P", "P", "P", "P", "Al", "Al", "Al", "Al", "Al", "Al", "Al", "Al", "P", "P", "P", "P", "P", "P", "P", "P", "Al", "Al", "Al", "Al", "Al", "Al", "Al", "Al", "P", "P", "P", "P", "P", "P", "P", "P", "Al", "Al", "Al", "Al", "Al", "Al", "Al", "Al", "P", "P", "P", "P", "P", "P", "P", "P", "Al", "Al", "Al", "Al", "Al", "Al", "Al", "Ni", "Ni", "Ni", "Ni", "Ni", "Ni", "Ni", "Ni", "Ni", "Ni", "Ni", "Al", "Ge", "Ge", "Ge", "Ge", "Ge", "Ni", "Ni", "Ni", "Ni", "Ni", "Ni", "Ni", "Ni", "Ni", "Ni", "Ni", "Ni", "Ge", "Ge", "Ge", "Ge", "Ge", "Ge", "Ni", "Ni", "Ni", "Ni", "Ni", "Ni", "Ni", "Ni", "Ni", "Ni", "Ni", "Ni", "Ge", "Ge", "Ge", "Ge", "Ge", "Ge", "Ni", "Ni", "Ni", "Ni", "Ni", "Ni", "Ni", "Ni", "Ni", "Ni", "Ni", "Ni", "Ge", "Ge", "Ge", "Ge", "Ge", "Ge", "Ni", "Ni", "Ni", "Ni", "Ni", "Ni", "Ni", "Ni", "Ni", "Ni", "Ni", "Ni"], "cartesian_positions_angstrom": [[7.519, 8.172, -14.698], [7.595, 2.709, -14.641], [3.637, 8.101, -14.672], [7.687, 13.225, -14.619], [3.645, 13.252, -14.598], [3.749, 2.753, -14.577], [7.549, 5.82, -14.523], [3.56, 0.266, -14.455], [3.726, 5.74, -14.488], [7.809, 0.256, -14.442], [3.736, 10.93, -14.31], [7.542, 10.885, -14.291], [5.586, 7.441, -13.597], [1.66, 7.506, -13.575], [5.684, 12.727, -13.417], [1.771, 2.818, -13.327], [5.725, 2.788, -13.248], [1.783, 5.165, -13.218], [5.575, 5.116, -13.11], [5.701, 0.194, -13.145], [1.791, 10.739, -13.024], [5.613, 10.419, -12.983], [1.837, 0.062, -12.709], [7.526, 14.225, -12.478], [3.905, 14.281, -12.47], [3.471, 9.032, -12.432], [7.336, 8.932, -12.394], [3.82, 1.492, -12.403], [7.586, 1.418, -12.347], [7.434, 6.353, -12.203], [3.491, 6.56, -12.18], [7.631, 11.494, -11.801], [3.839, 11.509, -11.787], [3.788, 4.056, -11.756], [7.7, 3.86, -11.745], [1.863, 13.461, -11.324], [5.345, 7.804, -11.3], [1.446, 7.775, -11.264], [1.853, 1.955, -11.072], [7.587, 13.257, -10.522], [3.894, 13.287, -10.531], [3.874, 2.333, -10.418], [0.079, 9.779, -10.359], [3.946, 9.794, -10.349], [7.582, 1.99, -10.25], [3.983, 5.691, -10.252], [0.122, 5.794, -10.146], [5.75, 13.508, -9.022], [1.885, 13.507, -8.993], [5.898, 9.706, -8.929], [2.024, 9.705, -8.926], [5.69, 1.988, -8.895], [5.897, 5.791, -8.836], [2.078, 5.768, -8.834], [1.885, 1.959, -8.792], [5.745, 15.457, -7.621], [1.977, 7.761, -7.539], [5.829, 7.771, -7.533], [1.911, 15.428, -7.572], [5.804, 11.635, -7.556], [1.935, 11.63, -7.548], [5.803, 3.866, -7.471], [1.943, 3.864, -7.448], [3.871, 11.61, -6.162], [3.844, -0.015, -6.17], [3.876, 3.869, -6.108], [3.894, 7.749, -6.149], [-0.001, 11.611, -6.162], [-0.04, -0.006, -6.187], [-0.001, 3.869, -6.116], [0.031, 7.744, -6.159], [3.869, 13.542, -4.788], [3.869, 1.935, -4.788], [3.869, 5.804, -4.788], [3.869, 9.673, -4.788], [0.0, 13.542, -4.788], [0.0, 1.935, -4.788], [0.0, 5.804, -4.788], [0.0, 9.673, -4.788], [5.804, 9.673, -3.42], [5.804, 13.542, -3.42], [5.804, 1.935, -3.42], [5.804, 5.804, -3.42], [1.935, 9.673, -3.42], [1.935, 13.542, -3.42], [1.935, 1.935, -3.42], [1.935, 5.804, -3.42], [5.804, 11.608, -2.052], [5.804, 0.0, -2.052], [5.804, 3.869, -2.052], [5.804, 7.738, -2.052], [1.935, 11.608, -2.052], [1.935, 0.0, -2.052], [1.935, 3.869, -2.052], [1.935, 7.738, -2.052], [0.0, 7.738, -0.684], [0.0, 11.608, -0.684], [0.0, 0.0, -0.684], [0.0, 3.869, -0.684], [3.869, 7.738, -0.684], [3.869, 11.608, -0.684], [3.869, 0.0, -0.684], [3.869, 3.869, -0.684], [0.0, 9.673, 0.684], [0.0, 13.542, 0.684], [0.0, 1.935, 0.684], [0.0, 5.804, 0.684], [3.869, 9.673, 0.684], [3.869, 13.542, 0.684], [3.869, 1.935, 0.684], [3.869, 5.804, 0.684], [1.935, 5.804, 2.052], [1.935, 9.673, 2.052], [1.935, 13.542, 2.052], [1.935, 1.935, 2.052], [5.804, 5.804, 2.052], [5.804, 9.673, 2.052], [5.804, 13.542, 2.052], [5.804, 1.935, 2.052], [1.935, 7.738, 3.42], [1.935, 11.608, 3.42], [1.935, 0.0, 3.42], [1.935, 3.869, 3.42], [5.804, 7.738, 3.42], [5.804, 11.608, 3.42], [5.804, 0.0, 3.42], [5.804, 3.869, 3.42], [3.869, 3.869, 4.788], [3.869, 7.738, 4.788], [3.869, 11.608, 4.788], [3.869, 0.0, 4.788], [7.738, 3.869, 4.788], [7.738, 7.738, 4.788], [7.738, 11.608, 4.788], [7.738, 0.0, 4.788], [3.848, 5.81, 6.197], [3.866, 9.67, 6.12], [3.875, 13.531, 6.144], [3.875, 1.944, 6.168], [7.753, 5.815, 6.209], [7.728, 9.686, 6.162], [7.746, 13.517, 6.171], [7.738, 1.938, 6.182], [1.947, 1.901, 7.53], [1.946, 9.679, 7.49], [5.775, 9.752, 7.505], [5.798, 1.951, 7.545], [5.802, 13.503, 7.53], [1.953, 13.457, 7.536], [5.793, 5.899, 7.549], [1.939, 5.808, 7.621], [1.968, 15.408, 8.864], [5.795, 15.46, 8.865], [5.806, 3.95, 8.912], [1.936, 3.782, 8.997], [2.19, 11.544, 8.948], [5.759, 7.864, 8.948], [5.532, 11.626, 8.978], [1.949, 7.798, 8.966], [7.744, 11.824, 9.754], [7.744, 14.624, 10.092], [3.887, 14.492, 10.071], [0.001, 8.756, 10.068], [3.845, 8.917, 10.113], [3.896, 3.798, 10.332], [7.717, 3.803, 10.334], [5.928, 10.515, 10.9], [1.821, 10.531, 10.917], [5.808, 5.181, 10.992], [1.974, 0.121, 11.079], [5.78, 0.133, 11.076], [5.748, 7.867, 11.272], [6.041, 13.052, 11.307], [1.698, 13.052, 11.34], [1.97, 7.894, 11.306], [1.941, 2.801, 11.486], [5.793, 2.754, 11.699], [3.872, 11.876, 11.755], [3.846, 6.507, 11.847], [0.004, 1.45, 11.928], [7.737, 6.573, 11.9], [3.864, 1.382, 11.969], [7.741, 11.6, 12.335], [3.881, 14.319, 12.371], [3.879, 9.544, 12.356], [7.718, 9.232, 12.379], [7.734, 14.625, 12.51], [7.726, 4.332, 12.571], [3.872, 4.297, 12.573], [1.938, 6.099, 13.243], [5.78, 6.161, 13.279], [5.68, 11.22, 13.344], [2.069, 11.217, 13.345], [1.916, 0.902, 13.342], [5.796, 0.786, 13.365], [5.757, 8.8, 13.561], [5.8, 13.891, 13.598], [1.948, 13.964, 13.59], [1.971, 8.817, 13.523], [1.927, 3.726, 13.704], [5.799, 3.813, 13.798], [3.857, 12.684, 14.451], [3.85, 7.525, 14.367], [3.885, 2.349, 14.344], [7.759, 12.709, 14.442], [7.744, 7.531, 14.364], [7.701, 2.369, 14.353], [3.886, 10.113, 14.868], [3.816, 4.981, 14.992], [3.855, 15.256, 14.859], [7.714, 10.131, 14.833], [7.778, 4.985, 15.002], [7.715, 15.292, 14.949], [5.79, 11.354, 15.694], [5.803, 6.269, 15.637], [5.776, 1.149, 15.634], [1.948, 11.396, 15.676], [1.929, 6.347, 15.655], [1.926, 1.099, 15.634], [5.809, 8.635, 15.931], [5.791, 3.481, 16.074], [5.789, 13.711, 15.949], [1.924, 8.735, 15.853], [1.924, 3.428, 16.021], [1.926, 13.771, 15.938], [3.878, 11.929, 16.932], [3.888, 6.779, 16.891], [3.841, 1.729, 16.859], [7.733, 11.893, 16.889], [7.718, 6.825, 16.877], [7.724, 1.726, 16.848], [3.875, 9.187, 17.113], [3.833, 4.087, 17.247], [3.861, 14.314, 17.112], [7.736, 9.223, 17.118], [7.747, 4.077, 17.252], [7.722, 14.279, 17.127], [5.797, 10.451, 18.059], [5.81, 5.374, 17.968], [5.775, 0.189, 17.816], [1.955, 10.492, 17.985], [1.918, 5.396, 18.04], [1.929, 0.198, 17.849], [5.817, 7.904, 18.432], [5.72, 2.82, 18.505], [5.812, 13.071, 18.447], [1.95, 7.877, 18.205], [1.895, 2.88, 18.544], [1.925, 13.084, 18.406]]}, "structure_relaxed_in_r2scan": {"lattice_angstrom": [[7.738, 0.0, 0.0], [0.0, 15.477, 0.0], [0.127, -6.583, 33.852]], "species": ["Ge", "Ge", "Ge", "Ge", "Ge", "Ge", "Ni", "Ni", "Ni", "Ni", "Ni", "Ni", "Ni", "Ni", "Ni", "Ni", "Ni", "Ge", "Ge", "Ge", "Ge", "Ge", "Ge", "Ni", "Ni", "Ni", "Ni", "Ni", "Ni", "Ni", "Ni", "Ni", "Ni", "Ni", "Al", "Ni", "Al", "Al", "Ni", "P", "P", "P", "P", "P", "P", "P", "P", "Al", "Al", "Al", "Al", "Al", "Al", "Al", "Al", "P", "P", "P", "P", "P", "P", "P", "P", "Al", "Al", "Al", "Al", "Al", "Al", "Al", "Al", "P", "P", "P", "P", "P", "P", "P", "P", "Al", "Al", "Al", "Al", "Al", "Al", "Al", "Al", "P", "P", "P", "P", "P", "P", "P", "P", "Al", "Al", "Al", "Al", "Al", "Al", "Al", "Al", "P", "P", "P", "P", "P", "P", "P", "P", "Al", "Al", "Al", "Al", "Al", "Al", "Al", "Al", "P", "P", "P", "P", "P", "P", "P", "P", "Al", "Al", "Al", "Al", "Al", "Al", "Al", "Al", "P", "P", "P", "P", "P", "P", "P", "P", "Al", "Al", "Al", "Al", "Al", "Al", "Al", "Al", "P", "P", "P", "P", "P", "P", "P", "P", "Al", "Al", "Al", "Al", "Al", "Al", "Al", "Ni", "Ni", "Ni", "Ni", "Ni", "Ni", "Ni", "Ni", "Ni", "Ni", "Ni", "Al", "Ge", "Ge", "Ge", "Ge", "Ge", "Ni", "Ni", "Ni", "Ni", "Ni", "Ni", "Ni", "Ni", "Ni", "Ni", "Ni", "Ni", "Ge", "Ge", "Ge", "Ge", "Ge", "Ge", "Ni", "Ni", "Ni", "Ni", "Ni", "Ni", "Ni", "Ni", "Ni", "Ni", "Ni", "Ni", "Ge", "Ge", "Ge", "Ge", "Ge", "Ge", "Ni", "Ni", "Ni", "Ni", "Ni", "Ni", "Ni", "Ni", "Ni", "Ni", "Ni", "Ni", "Ge", "Ge", "Ge", "Ge", "Ge", "Ge", "Ni", "Ni", "Ni", "Ni", "Ni", "Ni", "Ni", "Ni", "Ni", "Ni", "Ni", "Ni"], "cartesian_positions_angstrom": [[7.55, 8.175, -14.7], [7.598, 2.724, -14.62], [3.655, 8.089, -14.663], [7.702, 13.234, -14.616], [3.655, 13.272, -14.587], [3.761, 2.759, -14.568], [7.574, 5.812, -14.522], [3.568, 0.295, -14.434], [3.741, 5.73, -14.453], [7.827, 0.287, -14.419], [3.761, 10.947, -14.334], [7.564, 10.888, -14.306], [5.611, 7.426, -13.604], [1.668, 7.478, -13.569], [5.688, 12.756, -13.443], [1.774, 2.795, -13.308], [5.733, 2.787, -13.214], [1.797, 5.148, -13.206], [5.598, 5.109, -13.112], [5.708, 0.2, -13.113], [1.816, 10.943, -13.016], [5.632, 10.459, -12.985], [1.84, 0.052, -12.642], [7.53, 14.225, -12.481], [3.895, 14.298, -12.459], [3.469, 9.076, -12.456], [7.354, 8.946, -12.414], [3.827, 1.49, -12.371], [7.588, 1.393, -12.304], [7.442, 6.332, -12.191], [3.5, 6.598, -12.142], [7.594, 11.495, -11.804], [3.837, 11.523, -11.79], [3.765, 4.077, -11.76], [7.71, 3.838, -11.704], [1.856, 13.29, -11.435], [5.386, 7.843, -11.328], [1.451, 7.761, -11.257], [1.866, 2.001, -11.059], [7.599, 13.261, -10.514], [3.858, 13.296, -10.512], [3.889, 2.365, -10.408], [0.039, 9.786, -10.387], [3.914, 9.821, -10.383], [7.605, 1.99, -10.2], [3.972, 5.666, -10.246], [0.132, 5.774, -10.128], [5.741, 13.507, -9.043], [1.874, 13.5, -9.04], [5.869, 9.705, -8.943], [1.994, 9.703, -8.938], [5.695, 1.994, -8.884], [5.892, 5.774, -8.843], [2.076, 5.751, -8.831], [1.894, 1.961, -8.776], [5.741, 15.451, -7.625], [1.977, 7.757, -7.546], [5.823, 7.767, -7.547], [1.911, 15.414, -7.582], [5.793, 11.632, -7.565], [1.923, 11.627, -7.562], [5.803, 3.866, -7.459], [1.947, 3.866, -7.428], [3.86, 11.61, -6.178], [3.843, -0.018, -6.185], [3.882, 3.869, -6.11], [3.893, 7.749, -6.159], [-0.008, 11.61, -6.176], [-0.04, -0.007, -6.206], [-0.003, 3.868, -6.119], [0.026, 7.743, -6.173], [3.869, 13.542, -4.788], [3.869, 1.935, -4.788], [3.869, 5.804, -4.788], [3.869, 9.673, -4.788], [0.0, 13.542, -4.788], [0.0, 1.935, -4.788], [0.0, 5.804, -4.788], [0.0, 9.673, -4.788], [5.804, 9.673, -3.42], [5.804, 13.542, -3.42], [5.804, 1.935, -3.42], [5.804, 5.804, -3.42], [1.935, 9.673, -3.42], [1.935, 13.542, -3.42], [1.935, 1.935, -3.42], [1.935, 5.804, -3.42], [5.804, 11.608, -2.052], [5.804, 0.0, -2.052], [5.804, 3.869, -2.052], [5.804, 7.738, -2.052], [1.935, 11.608, -2.052], [1.935, 0.0, -2.052], [1.935, 3.869, -2.052], [1.935, 7.738, -2.052], [0.0, 7.738, -0.684], [0.0, 11.608, -0.684], [0.0, 0.0, -0.684], [0.0, 3.869, -0.684], [3.869, 7.738, -0.684], [3.869, 11.608, -0.684], [3.869, 0.0, -0.684], [3.869, 3.869, -0.684], [0.0, 9.673, 0.684], [0.0, 13.542, 0.684], [0.0, 1.935, 0.684], [0.0, 5.804, 0.684], [3.869, 9.673, 0.684], [3.869, 13.542, 0.684], [3.869, 1.935, 0.684], [3.869, 5.804, 0.684], [1.935, 5.804, 2.052], [1.935, 9.673, 2.052], [1.935, 13.542, 2.052], [1.935, 1.935, 2.052], [5.804, 5.804, 2.052], [5.804, 9.673, 2.052], [5.804, 13.542, 2.052], [5.804, 1.935, 2.052], [1.935, 7.738, 3.42], [1.935, 11.608, 3.42], [1.935, 0.0, 3.42], [1.935, 3.869, 3.42], [5.804, 7.738, 3.42], [5.804, 11.608, 3.42], [5.804, 0.0, 3.42], [5.804, 3.869, 3.42], [3.869, 3.869, 4.788], [3.869, 7.738, 4.788], [3.869, 11.608, 4.788], [3.869, 0.0, 4.788], [7.738, 3.869, 4.788], [7.738, 7.738, 4.788], [7.738, 11.608, 4.788], [7.738, 0.0, 4.788], [3.843, 5.813, 6.193], [3.867, 9.671, 6.121], [3.874, 13.529, 6.136], [3.878, 1.943, 6.161], [7.76, 5.816, 6.202], [7.731, 9.687, 6.161], [7.744, 13.518, 6.158], [7.736, 1.94, 6.167], [1.942, 1.904, 7.521], [1.947, 9.695, 7.504], [5.779, 9.765, 7.512], [5.803, 1.959, 7.544], [5.799, 13.498, 7.525], [1.952, 13.454, 7.528], [5.796, 5.91, 7.537], [1.938, 5.81, 7.639], [1.95, 15.403, 8.847], [5.806, 15.453, 8.849], [5.806, 3.966, 8.894], [1.936, 3.777, 8.994], [2.218, 11.566, 8.954], [5.766, 7.875, 8.946], [5.52, 11.635, 8.984], [1.953, 7.812, 8.981], [7.748, 11.791, 9.769], [7.742, 14.623, 10.113], [3.884, 14.549, 10.053], [-0.0, 8.781, 10.08], [3.851, 8.952, 10.102], [3.913, 3.76, 10.322], [7.7, 3.77, 10.324], [5.894, 10.516, 10.902], [1.848, 10.534, 10.914], [5.806, 5.175, 11.013], [1.958, 0.14, 11.069], [5.791, 0.147, 11.07], [5.758, 7.886, 11.264], [6.039, 13.051, 11.315], [1.699, 13.058, 11.354], [1.963, 7.932, 11.319], [1.942, 2.805, 11.497], [5.79, 2.758, 11.704], [3.87, 11.886, 11.837], [3.853, 6.525, 11.895], [-0.002, 1.443, 11.966], [7.733, 6.564, 11.941], [3.868, 1.373, 11.991], [7.74, 11.658, 12.346], [3.876, 14.343, 12.357], [3.877, 9.519, 12.368], [7.714, 9.303, 12.392], [7.732, 14.607, 12.521], [7.73, 4.311, 12.556], [3.869, 4.298, 12.553], [1.938, 6.083, 13.244], [5.781, 6.152, 13.304], [5.699, 11.176, 13.342], [2.047, 11.184, 13.347], [1.922, 0.929, 13.34], [5.801, 0.818, 13.375], [5.764, 8.768, 13.586], [5.787, 13.919, 13.607], [1.952, 13.989, 13.606], [1.959, 8.802, 13.557], [1.93, 3.706, 13.702], [5.799, 3.783, 13.79], [3.86, 12.663, 14.409], [3.84, 7.528, 14.352], [3.883, 2.358, 14.338], [7.749, 12.712, 14.449], [7.752, 7.53, 14.336], [7.712, 2.375, 14.352], [3.882, 10.092, 14.9], [3.847, 4.973, 14.992], [3.861, 15.262, 14.883], [7.721, 10.099, 14.872], [7.761, 4.977, 14.996], [7.716, 15.302, 14.973], [5.792, 11.368, 15.677], [5.806, 6.262, 15.649], [5.778, 1.152, 15.631], [1.943, 11.4, 15.667], [1.936, 6.311, 15.643], [1.928, 1.11, 15.623], [5.809, 8.615, 15.953], [5.798, 3.494, 16.066], [5.78, 13.72, 15.943], [1.928, 8.68, 15.883], [1.929, 3.451, 16.016], [1.94, 13.766, 15.93], [3.878, 11.896, 16.922], [3.883, 6.79, 16.885], [3.841, 1.706, 16.862], [7.729, 11.853, 16.892], [7.734, 6.822, 16.868], [7.727, 1.721, 16.849], [3.876, 9.186, 17.129], [3.84, 4.066, 17.23], [3.86, 14.298, 17.128], [7.733, 9.211, 17.136], [7.753, 4.069, 17.238], [7.726, 14.251, 17.118], [5.794, 10.452, 18.052], [5.813, 5.36, 17.926], [5.779, 0.176, 17.792], [1.948, 10.489, 17.976], [1.923, 5.392, 18.024], [1.925, 0.188, 17.817], [5.815, 7.902, 18.467], [5.728, 2.803, 18.541], [5.806, 13.061, 18.468], [1.943, 7.872, 18.24], [1.916, 2.868, 18.582], [1.93, 13.07, 18.419]]}}, {"contact_face": "(011)", "contact_strains_percent": [1.2, -4.7], "area_angstrom2": 119.8, "formula": "Al72Ge47Ni106P72", "electron_barrier_eV": 0.66, "hole_barrier_eV": 1.6, "interface_energy_J_per_m2": 1.02, "rough_electron_barriers_at_the_semiconductors_upper_and_lower_faces_from_the_field_in_its_middle_eV": [0.71, 0.61], "k_mesh": [4, 2, 1], "largest_force_eV_per_angstrom": 0.055, "relaxation_settled": true, "thickest_mixed_layer_angstrom": 0.4, "contact_atoms": 153, "contact_atoms_over_3.6_angstrom_from_the_semiconductors": 100, "structure_from_the_learned_potential": {"lattice_angstrom": [[7.738, 0.0, 0.0], [0.0, 15.477, 0.0], [1.155, -5.269, 38.92]], "species": ["Ni", "Ni", "Ni", "Ni", "Ni", "Ni", "Ge", "Ge", "Ge", "Ge", "Ge", "Ge", "Ni", "Ge", "Ge", "Ni", "Ge", "Ge", "Ni", "Ge", "Ni", "Ni", "Ni", "Ni", "Ni", "Ni", "Ni", "Ni", "Ni", "Ni", "Ni", "Ni", "Ni", "P", "P", "P", "P", "P", "P", "P", "P", "Al", "Al", "Al", "Al", "Al", "Al", "Al", "Al", "P", "P", "P", "P", "P", "P", "P", "P", "Al", "Al", "Al", "Al", "Al", "Al", "Al", "Al", "P", "P", "P", "P", "P", "P", "P", "P", "Al", "Al", "Al", "Al", "Al", "Al", "Al", "Al", "P", "P", "P", "P", "P", "P", "P", "P", "Al", "Al", "Al", "Al", "Al", "Al", "Al", "Al", "P", "P", "P", "P", "P", "P", "P", "P", "Al", "Al", "Al", "Al", "Al", "Al", "Al", "Al", "P", "P", "P", "P", "P", "P", "P", "P", "Al", "Al", "Al", "Al", "Al", "Al", "Al", "Al", "P", "P", "P", "P", "P", "P", "P", "P", "Al", "Al", "Al", "Al", "Al", "Al", "Al", "Al", "P", "P", "P", "P", "P", "P", "P", "P", "Al", "Al", "Al", "Al", "Al", "Al", "Al", "Al", "P", "P", "P", "P", "P", "P", "P", "P", "Al", "Al", "Ni", "Al", "Al", "Al", "Al", "Al", "Al", "Ni", "Ni", "Ni", "Ni", "Ni", "Ni", "Ni", "Ni", "Ni", "Ni", "Ni", "Ni", "Ge", "Ge", "Ni", "Ge", "Ni", "Ge", "Ni", "Ni", "Ni", "Ge", "Ge", "Ge", "Ge", "Ge", "Ge", "Ge", "Ge", "Ni", "Ni", "Ni", "Ni", "Ni", "Ni", "Ni", "Ni", "Ni", "Ni", "Ni", "Ni", "Ni", "Ni", "Ni", "Ni", "Ni", "Ni", "Ni", "Ni", "Ni", "Ni", "Ni", "Ni", "Ge", "Ge", "Ge", "Ge", "Ge", "Ge", "Ge", "Ge", "Ge", "Ge", "Ge", "Ge", "Ni", "Ni", "Ni", "Ni", "Ni", "Ni", "Ni", "Ni", "Ni", "Ni", "Ni", "Ni", "Ni", "Ni", "Ni", "Ni", "Ni", "Ni", "Ni", "Ni", "Ni", "Ni", "Ni", "Ni", "Ge", "Ge", "Ge", "Ge", "Ge", "Ge", "Ge", "Ge", "Ge", "Ge", "Ge", "Ge", "Ni", "Ni", "Ni", "Ni", "Ni", "Ni", "Ni", "Ni", "Ni", "Ni", "Ni", "Ni", "Ni", "Ni", "Ni", "Ni", "Ni", "Ni"], "cartesian_positions_angstrom": [[5.944, 9.089, -13.565], [1.956, 8.695, -13.536], [5.924, 4.044, -13.569], [2.098, 3.548, -13.554], [1.785, 14.052, -13.435], [6.134, 14.242, -13.36], [2.101, 6.261, -13.498], [5.709, 6.526, -13.447], [5.989, 1.171, -13.437], [1.761, 1.069, -13.381], [1.838, 11.528, -13.269], [5.924, 11.558, -13.272], [3.868, 1.864, -12.644], [3.943, 14.105, -12.482], [3.991, 8.804, -12.355], [0.058, 6.411, -12.389], [0.05, 8.737, -12.202], [3.968, 4.122, -12.237], [3.887, 11.639, -12.101], [0.064, 3.772, -12.231], [0.084, 15.437, -11.872], [0.026, 11.833, -11.778], [2.398, 7.409, -11.437], [2.01, 9.982, -11.319], [2.562, 0.06, -11.335], [5.311, 0.166, -11.371], [5.894, 2.622, -11.376], [5.776, 10.043, -11.274], [1.919, 4.956, -11.323], [5.774, 5.316, -11.334], [5.732, 13.144, -11.177], [1.8, 2.413, -11.283], [2.06, 13.114, -11.17], [0.029, 13.706, -10.551], [7.663, 1.636, -10.439], [3.806, 6.037, -10.469], [3.875, 1.608, -10.42], [0.024, 10.249, -10.263], [0.034, 5.887, -10.311], [3.89, 10.443, -10.102], [3.899, 12.667, -10.032], [1.891, 1.946, -8.943], [5.793, 1.938, -8.955], [5.748, 5.77, -8.959], [5.944, 13.514, -8.848], [1.979, 5.748, -8.928], [1.842, 13.505, -8.847], [1.917, 9.726, -8.851], [5.869, 9.742, -8.836], [5.802, 7.731, -7.607], [1.946, 7.73, -7.585], [1.937, 15.484, -7.57], [5.8, 15.483, -7.56], [5.778, 3.864, -7.556], [1.926, 3.847, -7.522], [5.866, 11.625, -7.431], [1.906, 11.613, -7.436], [3.88, 11.619, -6.13], [3.868, -0.004, -6.165], [3.861, 3.861, -6.146], [3.874, 7.747, -6.171], [0.016, 11.606, -6.074], [0.0, 0.0, -6.165], [-0.018, 3.867, -6.156], [0.003, 7.739, -6.179], [3.869, 13.542, -4.788], [3.869, 1.935, -4.788], [3.869, 5.804, -4.788], [3.869, 9.673, -4.788], [0.0, 13.542, -4.788], [0.0, 1.935, -4.788], [0.0, 5.804, -4.788], [0.0, 9.673, -4.788], [5.804, 9.673, -3.42], [5.804, 13.542, -3.42], [5.804, 1.935, -3.42], [5.804, 5.804, -3.42], [1.935, 9.673, -3.42], [1.935, 13.542, -3.42], [1.935, 1.935, -3.42], [1.935, 5.804, -3.42], [5.804, 11.608, -2.052], [5.804, 0.0, -2.052], [5.804, 3.869, -2.052], [5.804, 7.738, -2.052], [1.935, 11.608, -2.052], [1.935, 0.0, -2.052], [1.935, 3.869, -2.052], [1.935, 7.738, -2.052], [0.0, 7.738, -0.684], [0.0, 11.608, -0.684], [0.0, 0.0, -0.684], [0.0, 3.869, -0.684], [3.869, 7.738, -0.684], [3.869, 11.608, -0.684], [3.869, 0.0, -0.684], [3.869, 3.869, -0.684], [0.0, 9.673, 0.684], [0.0, 13.542, 0.684], [0.0, 1.935, 0.684], [0.0, 5.804, 0.684], [3.869, 9.673, 0.684], [3.869, 13.542, 0.684], [3.869, 1.935, 0.684], [3.869, 5.804, 0.684], [1.935, 5.804, 2.052], [1.935, 9.673, 2.052], [1.935, 13.542, 2.052], [1.935, 1.935, 2.052], [5.804, 5.804, 2.052], [5.804, 9.673, 2.052], [5.804, 13.542, 2.052], [5.804, 1.935, 2.052], [1.935, 7.738, 3.42], [1.935, 11.608, 3.42], [1.935, 0.0, 3.42], [1.935, 3.869, 3.42], [5.804, 7.738, 3.42], [5.804, 11.608, 3.42], [5.804, 0.0, 3.42], [5.804, 3.869, 3.42], [3.869, 3.869, 4.788], [3.869, 7.738, 4.788], [3.869, 11.608, 4.788], [3.869, 0.0, 4.788], [7.738, 3.869, 4.788], [7.738, 7.738, 4.788], [7.738, 11.608, 4.788], [7.738, 0.0, 4.788], [3.865, 5.808, 6.164], [3.873, 9.665, 6.164], [3.87, 13.555, 6.166], [3.86, 1.927, 6.167], [7.751, 5.807, 6.162], [7.737, 9.666, 6.164], [7.732, 13.553, 6.164], [7.74, 1.926, 6.163], [5.81, 5.832, 7.503], [5.802, 1.891, 7.514], [1.936, 9.639, 7.522], [1.93, 13.586, 7.522], [5.805, 9.673, 7.53], [1.928, 1.904, 7.537], [1.939, 5.81, 7.537], [5.803, 13.564, 7.536], [5.814, 3.864, 8.816], [1.94, 11.616, 8.822], [1.938, 3.852, 8.899], [5.804, 11.62, 8.897], [5.814, 7.74, 8.922], [1.937, 7.716, 8.953], [5.791, 15.477, 8.961], [1.91, 0.011, 8.971], [7.707, 3.861, 10.207], [3.918, 3.83, 10.195], [0.041, 11.642, 10.196], [3.835, 11.639, 10.206], [3.897, 7.745, 10.314], [7.726, 7.752, 10.332], [3.854, 15.476, 10.358], [7.709, 15.493, 10.381], [3.921, 5.725, 11.636], [3.83, 9.747, 11.612], [7.678, 5.745, 11.678], [0.12, 9.764, 11.62], [3.969, 1.972, 11.71], [0.056, 13.49, 11.669], [7.651, 2.02, 11.729], [3.772, 13.495, 11.678], [5.844, 9.249, 12.719], [1.972, 2.8, 12.769], [5.804, 1.212, 12.796], [5.784, 6.644, 12.953], [5.844, 3.574, 12.956], [5.788, 14.177, 12.811], [1.94, 5.879, 12.987], [1.999, 9.023, 12.969], [1.894, 14.101, 13.215], [4.138, 5.026, 13.835], [7.687, 12.88, 13.861], [7.456, 5.141, 13.993], [3.961, 10.131, 13.906], [3.849, 12.829, 13.856], [7.693, 10.211, 13.898], [0.016, 2.417, 14.022], [3.899, 2.357, 14.069], [0.444, 7.66, 14.155], [3.908, 15.318, 14.078], [7.597, 15.382, 14.154], [3.38, 7.441, 14.452], [1.879, 11.653, 14.513], [5.757, 11.487, 14.632], [1.992, 4.029, 14.78], [1.876, 0.983, 14.812], [5.832, 8.269, 14.849], [5.717, 1.05, 15.164], [5.842, 3.537, 15.302], [5.776, 13.838, 15.187], [1.963, 9.467, 15.285], [5.605, 6.006, 15.442], [1.637, 6.244, 15.507], [3.624, 13.971, 16.041], [0.152, 3.767, 16.241], [7.627, 9.144, 16.129], [0.168, 14.094, 16.077], [3.762, 3.399, 16.231], [3.975, 8.973, 16.189], [3.718, 11.433, 16.037], [7.652, 11.623, 16.07], [7.722, 1.377, 16.311], [3.644, 0.929, 16.351], [7.433, 6.854, 16.532], [3.614, 5.708, 16.497], [1.938, 2.572, 17.419], [2.012, 7.837, 17.324], [1.9, 12.883, 17.207], [5.936, 4.831, 17.5], [5.767, 10.143, 17.206], [5.83, 15.213, 17.246], [1.623, -0.042, 17.521], [1.402, 5.218, 17.741], [1.631, 10.376, 17.569], [5.481, 2.255, 17.575], [5.283, 7.476, 17.615], [5.515, 12.661, 17.423], [3.715, 4.135, 18.513], [3.744, 9.302, 18.537], [3.758, 14.385, 18.354], [7.607, 3.243, 18.555], [7.546, 8.63, 18.45], [7.612, 13.746, 18.4], [7.403, 0.901, 18.58], [7.265, 6.296, 18.786], [7.383, 11.37, 18.47], [3.501, 1.258, 18.647], [3.399, 6.482, 18.716], [3.532, 11.663, 18.412], [1.75, 3.866, 19.705], [1.733, 9.126, 19.653], [1.792, 14.152, 19.59], [5.631, 3.564, 19.674], [5.598, 8.745, 19.726], [5.633, 13.833, 19.567], [5.411, 0.715, 19.767], [5.294, 5.898, 19.897], [5.372, 11.142, 19.669], [1.508, 1.509, 19.81], [1.453, 6.805, 19.911], [1.545, 11.767, 19.73], [3.69, 2.605, 20.687], [3.644, 7.784, 20.81], [3.67, 12.898, 20.585], [7.557, 4.844, 20.788], [7.467, 10.035, 20.645], [7.576, 15.121, 20.676], [3.253, -0.003, 20.97], [3.168, 5.212, 21.089], [3.3, 10.32, 21.035], [7.122, 2.235, 21.009], [7.061, 7.44, 21.124], [7.144, 12.568, 20.92], [5.379, 4.129, 21.947], [5.402, 9.235, 22.029], [5.425, 14.395, 21.838], [1.564, 3.271, 21.94], [1.483, 8.584, 21.951], [1.575, 13.608, 21.858], [1.31, 0.919, 22.062], [1.241, 6.207, 22.173], [1.302, 11.255, 22.02], [5.178, 1.273, 22.032], [5.127, 6.484, 22.165], [5.148, 11.616, 21.965], [3.404, 3.937, 23.146], [3.385, 9.025, 23.189], [3.442, 14.157, 23.054], [7.293, 3.542, 23.06], [7.256, 8.705, 23.24], [7.324, 13.83, 23.039], [7.066, 0.69, 23.198], [6.998, 5.87, 23.34], [7.03, 11.114, 23.149], [3.211, 1.556, 23.171], [3.175, 6.645, 23.35], [3.183, 11.793, 23.238], [5.308, 2.531, 24.147], [5.324, 7.66, 24.348], [5.345, 12.888, 23.988], [1.428, 4.86, 24.234], [1.347, 10.073, 24.151], [1.503, 15.17, 24.168], [5.013, -0.063, 24.35], [4.93, 5.115, 24.581], [4.984, 10.307, 24.43], [1.105, 2.24, 24.301], [1.097, 7.391, 24.469], [1.114, 12.623, 24.408]]}, "structure_relaxed_in_r2scan": {"lattice_angstrom": [[7.738, 0.0, 0.0], [0.0, 15.477, 0.0], [1.175, -5.274, 38.92]], "species": ["Ni", "Ni", "Ni", "Ni", "Ni", "Ni", "Ge", "Ge", "Ge", "Ge", "Ge", "Ge", "Ni", "Ge", "Ge", "Ni", "Ge", "Ge", "Ni", "Ge", "Ni", "Ni", "Ni", "Ni", "Ni", "Ni", "Ni", "Ni", "Ni", "Ni", "Ni", "Ni", "Ni", "P", "P", "P", "P", "P", "P", "P", "P", "Al", "Al", "Al", "Al", "Al", "Al", "Al", "Al", "P", "P", "P", "P", "P", "P", "P", "P", "Al", "Al", "Al", "Al", "Al", "Al", "Al", "Al", "P", "P", "P", "P", "P", "P", "P", "P", "Al", "Al", "Al", "Al", "Al", "Al", "Al", "Al", "P", "P", "P", "P", "P", "P", "P", "P", "Al", "Al", "Al", "Al", "Al", "Al", "Al", "Al", "P", "P", "P", "P", "P", "P", "P", "P", "Al", "Al", "Al", "Al", "Al", "Al", "Al", "Al", "P", "P", "P", "P", "P", "P", "P", "P", "Al", "Al", "Al", "Al", "Al", "Al", "Al", "Al", "P", "P", "P", "P", "P", "P", "P", "P", "Al", "Al", "Al", "Al", "Al", "Al", "Al", "Al", "P", "P", "P", "P", "P", "P", "P", "P", "Al", "Al", "Al", "Al", "Al", "Al", "Al", "Al", "P", "P", "P", "P", "P", "P", "P", "P", "Al", "Al", "Ni", "Al", "Al", "Al", "Al", "Al", "Al", "Ni", "Ni", "Ni", "Ni", "Ni", "Ni", "Ni", "Ni", "Ni", "Ni", "Ni", "Ni", "Ge", "Ge", "Ni", "Ge", "Ni", "Ge", "Ni", "Ni", "Ni", "Ge", "Ge", "Ge", "Ge", "Ge", "Ge", "Ge", "Ge", "Ni", "Ni", "Ni", "Ni", "Ni", "Ni", "Ni", "Ni", "Ni", "Ni", "Ni", "Ni", "Ni", "Ni", "Ni", "Ni", "Ni", "Ni", "Ni", "Ni", "Ni", "Ni", "Ni", "Ni", "Ge", "Ge", "Ge", "Ge", "Ge", "Ge", "Ge", "Ge", "Ge", "Ge", "Ge", "Ge", "Ni", "Ni", "Ni", "Ni", "Ni", "Ni", "Ni", "Ni", "Ni", "Ni", "Ni", "Ni", "Ni", "Ni", "Ni", "Ni", "Ni", "Ni", "Ni", "Ni", "Ni", "Ni", "Ni", "Ni", "Ge", "Ge", "Ge", "Ge", "Ge", "Ge", "Ge", "Ge", "Ge", "Ge", "Ge", "Ge", "Ni", "Ni", "Ni", "Ni", "Ni", "Ni", "Ni", "Ni", "Ni", "Ni", "Ni", "Ni", "Ni", "Ni", "Ni", "Ni", "Ni", "Ni"], "cartesian_positions_angstrom": [[5.907, 9.123, -13.576], [1.965, 8.666, -13.573], [5.906, 4.071, -13.572], [2.087, 3.535, -13.566], [1.773, 14.041, -13.445], [6.149, 14.216, -13.348], [2.112, 6.258, -13.502], [5.714, 6.505, -13.436], [5.989, 1.136, -13.452], [1.755, 1.059, -13.39], [1.831, 11.535, -13.277], [5.921, 11.575, -13.266], [3.871, 1.836, -12.656], [3.939, 14.118, -12.502], [3.979, 8.813, -12.343], [0.079, 6.407, -12.406], [0.038, 8.732, -12.26], [3.965, 4.082, -12.208], [3.876, 11.614, -12.09], [0.056, 3.771, -12.23], [0.07, 15.433, -11.887], [0.026, 11.814, -11.768], [2.378, 7.405, -11.437], [2.0, 9.984, -11.308], [2.543, 0.072, -11.356], [5.321, 0.174, -11.377], [5.889, 2.623, -11.362], [5.762, 10.043, -11.242], [1.923, 4.94, -11.308], [5.797, 5.297, -11.307], [5.716, 13.155, -11.17], [1.826, 2.434, -11.27], [2.07, 13.137, -11.164], [0.026, 13.704, -10.537], [7.679, 1.631, -10.47], [3.815, 6.04, -10.498], [3.884, 1.59, -10.427], [0.025, 10.187, -10.306], [0.066, 5.923, -10.32], [3.881, 10.468, -10.101], [3.896, 12.68, -10.012], [1.907, 1.963, -8.953], [5.796, 1.942, -8.973], [5.749, 5.754, -8.968], [5.944, 13.534, -8.859], [2.003, 5.756, -8.936], [1.839, 13.535, -8.861], [1.919, 9.705, -8.865], [5.859, 9.723, -8.848], [5.804, 7.718, -7.603], [1.953, 7.726, -7.572], [1.936, 15.504, -7.567], [5.8, 15.497, -7.558], [5.789, 3.857, -7.551], [1.935, 3.858, -7.521], [5.866, 11.623, -7.454], [1.9, 11.617, -7.465], [3.877, 11.616, -6.153], [3.869, -0.001, -6.173], [3.868, 3.861, -6.154], [3.878, 7.745, -6.177], [0.016, 11.604, -6.093], [-0.001, 0.004, -6.172], [-0.01, 3.869, -6.164], [0.006, 7.736, -6.188], [3.869, 13.542, -4.788], [3.869, 1.935, -4.788], [3.869, 5.804, -4.788], [3.869, 9.673, -4.788], [0.0, 13.542, -4.788], [0.0, 1.935, -4.788], [0.0, 5.804, -4.788], [0.0, 9.673, -4.788], [5.804, 9.673, -3.42], [5.804, 13.542, -3.42], [5.804, 1.935, -3.42], [5.804, 5.804, -3.42], [1.935, 9.673, -3.42], [1.935, 13.542, -3.42], [1.935, 1.935, -3.42], [1.935, 5.804, -3.42], [5.804, 11.608, -2.052], [5.804, 0.0, -2.052], [5.804, 3.869, -2.052], [5.804, 7.738, -2.052], [1.935, 11.608, -2.052], [1.935, 0.0, -2.052], [1.935, 3.869, -2.052], [1.935, 7.738, -2.052], [0.0, 7.738, -0.684], [0.0, 11.608, -0.684], [0.0, 0.0, -0.684], [0.0, 3.869, -0.684], [3.869, 7.738, -0.684], [3.869, 11.608, -0.684], [3.869, 0.0, -0.684], [3.869, 3.869, -0.684], [0.0, 9.673, 0.684], [0.0, 13.542, 0.684], [0.0, 1.935, 0.684], [0.0, 5.804, 0.684], [3.869, 9.673, 0.684], [3.869, 13.542, 0.684], [3.869, 1.935, 0.684], [3.869, 5.804, 0.684], [1.935, 5.804, 2.052], [1.935, 9.673, 2.052], [1.935, 13.542, 2.052], [1.935, 1.935, 2.052], [5.804, 5.804, 2.052], [5.804, 9.673, 2.052], [5.804, 13.542, 2.052], [5.804, 1.935, 2.052], [1.935, 7.738, 3.42], [1.935, 11.608, 3.42], [1.935, 0.0, 3.42], [1.935, 3.869, 3.42], [5.804, 7.738, 3.42], [5.804, 11.608, 3.42], [5.804, 0.0, 3.42], [5.804, 3.869, 3.42], [3.869, 3.869, 4.788], [3.869, 7.738, 4.788], [3.869, 11.608, 4.788], [3.869, 0.0, 4.788], [7.738, 3.869, 4.788], [7.738, 7.738, 4.788], [7.738, 11.608, 4.788], [7.738, 0.0, 4.788], [3.865, 5.808, 6.155], [3.873, 9.665, 6.159], [3.872, 13.554, 6.158], [3.861, 1.928, 6.158], [7.752, 5.808, 6.155], [7.737, 9.666, 6.161], [7.732, 13.551, 6.156], [7.741, 1.927, 6.154], [5.809, 5.832, 7.505], [5.803, 1.894, 7.516], [1.938, 9.641, 7.528], [1.932, 13.586, 7.52], [5.804, 9.67, 7.539], [1.929, 1.91, 7.537], [1.941, 5.806, 7.54], [5.803, 13.568, 7.54], [5.816, 3.868, 8.812], [1.941, 11.619, 8.815], [1.94, 3.856, 8.894], [5.799, 11.621, 8.888], [5.812, 7.734, 8.924], [1.943, 7.717, 8.945], [5.795, 15.479, 8.952], [1.911, 0.012, 8.951], [7.707, 3.846, 10.214], [3.921, 3.814, 10.199], [0.039, 11.655, 10.194], [3.831, 11.651, 10.217], [3.893, 7.735, 10.33], [7.734, 7.744, 10.331], [3.85, 15.482, 10.345], [7.718, 15.498, 10.377], [3.922, 5.708, 11.648], [3.814, 9.745, 11.613], [7.69, 5.742, 11.674], [0.118, 9.763, 11.597], [3.979, 1.96, 11.701], [0.044, 13.504, 11.67], [7.647, 2.006, 11.721], [3.777, 13.516, 11.679], [5.845, 9.305, 12.729], [1.969, 2.756, 12.736], [5.81, 1.221, 12.831], [5.79, 6.658, 12.948], [5.823, 3.589, 12.94], [5.786, 14.202, 12.834], [1.942, 5.918, 12.995], [1.972, 9.04, 12.986], [1.885, 14.11, 13.223], [4.132, 5.063, 13.851], [7.681, 12.887, 13.874], [7.465, 5.146, 13.948], [3.953, 10.116, 13.918], [3.843, 12.832, 13.862], [7.697, 10.224, 13.903], [0.004, 2.425, 14.006], [3.898, 2.361, 14.055], [0.468, 7.647, 14.204], [3.884, 15.307, 14.13], [7.61, 15.38, 14.232], [3.35, 7.475, 14.442], [1.874, 11.678, 14.549], [5.748, 11.49, 14.664], [1.978, 4.011, 14.736], [1.867, 1.046, 14.874], [5.815, 8.284, 14.83], [5.711, 1.064, 15.193], [5.848, 3.553, 15.274], [5.763, 13.836, 15.185], [1.955, 9.497, 15.303], [5.641, 6.021, 15.439], [1.655, 6.223, 15.532], [3.635, 13.966, 16.081], [0.153, 3.79, 16.235], [7.625, 9.145, 16.127], [0.126, 14.074, 16.132], [3.765, 3.405, 16.198], [3.95, 8.962, 16.215], [3.724, 11.426, 16.065], [7.654, 11.63, 16.101], [7.702, 1.417, 16.335], [3.655, 0.92, 16.378], [7.453, 6.856, 16.551], [3.643, 5.714, 16.49], [1.968, 2.579, 17.391], [2.054, 7.822, 17.34], [1.909, 12.862, 17.192], [5.985, 4.838, 17.482], [5.768, 10.135, 17.159], [5.847, 15.197, 17.262], [1.604, -0.054, 17.517], [1.384, 5.216, 17.749], [1.616, 10.382, 17.592], [5.455, 2.269, 17.58], [5.268, 7.484, 17.614], [5.508, 12.635, 17.439], [3.742, 4.114, 18.483], [3.751, 9.317, 18.562], [3.752, 14.365, 18.387], [7.615, 3.222, 18.547], [7.559, 8.656, 18.434], [7.623, 13.683, 18.442], [7.387, 0.895, 18.588], [7.268, 6.322, 18.792], [7.359, 11.324, 18.505], [3.497, 1.253, 18.659], [3.409, 6.455, 18.718], [3.528, 11.672, 18.446], [1.778, 3.845, 19.681], [1.738, 9.111, 19.652], [1.797, 14.156, 19.598], [5.646, 3.561, 19.667], [5.62, 8.722, 19.717], [5.636, 13.846, 19.571], [5.405, 0.717, 19.784], [5.308, 5.888, 19.902], [5.361, 11.1, 19.708], [1.502, 1.496, 19.806], [1.464, 6.8, 19.917], [1.528, 11.782, 19.75], [3.718, 2.611, 20.672], [3.679, 7.766, 20.792], [3.699, 12.9, 20.611], [7.595, 4.838, 20.727], [7.502, 10.009, 20.656], [7.604, 15.128, 20.674], [3.22, 0.011, 20.988], [3.142, 5.211, 21.09], [3.259, 10.319, 21.057], [7.097, 2.228, 21.026], [7.035, 7.416, 21.147], [7.094, 12.564, 20.936], [5.396, 4.115, 21.948], [5.399, 9.225, 22.018], [5.429, 14.401, 21.853], [1.554, 3.292, 21.934], [1.494, 8.555, 21.96], [1.571, 13.61, 21.866], [1.306, 0.936, 22.076], [1.235, 6.18, 22.183], [1.294, 11.267, 22.033], [5.17, 1.275, 22.046], [5.129, 6.464, 22.178], [5.134, 11.593, 21.997], [3.413, 3.931, 23.118], [3.391, 9.011, 23.186], [3.436, 14.184, 23.044], [7.294, 3.529, 23.058], [7.262, 8.735, 23.238], [7.328, 13.832, 23.039], [7.067, 0.695, 23.203], [7.002, 5.846, 23.351], [7.039, 11.142, 23.14], [3.209, 1.557, 23.177], [3.179, 6.645, 23.343], [3.169, 11.833, 23.233], [5.326, 2.499, 24.172], [5.364, 7.676, 24.327], [5.361, 12.902, 23.997], [1.456, 4.845, 24.241], [1.359, 10.089, 24.154], [1.516, 15.181, 24.187], [5.02, -0.101, 24.377], [4.912, 5.102, 24.573], [4.966, 10.321, 24.388], [1.087, 2.254, 24.311], [1.094, 7.384, 24.463], [1.1, 12.648, 24.43]]}}], "notes_on_the_results": {"notes": ["the search could add or remove atoms at the chemical potentials given, as if from a reservoir, and the interface energy includes what that gained; had the two crystals been their only source, with pure elements left over, the same cells would give 1.28 J/m², or less if those elements reacted in turn"]}, "run_times": ["structure search with the learned potential PET-MAD, 2 runs (249 to 297 atoms): 1,690 to 1,909 s each on 16 vCPUs (AMD EPYC).", "r²SCAN relaxation in our DFT code (249 atoms): 401 s on 16 vCPUs (AMD EPYC).", "r²SCAN single point in our DFT code (249 atoms): 620 s on 60 vCPUs (Intel Xeon).", "r²SCAN relaxation in our DFT code (297 atoms): 358 s on 60 vCPUs (AMD EPYC).", "r²SCAN single point in our DFT code (297 atoms): 264 s on 60 vCPUs (AMD EPYC)."]}